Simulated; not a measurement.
{"formula": "CaAgBiF6", "space_group": "P4_2nm", "property": "quasiparticle band gap", "method": {"name": "G₀W₀ from r²SCAN with the DFT code's correction for the incomplete basis, without phonons or spin–orbit coupling, but for the values that name the coupling", "program": "The DFT code, with the basis correction from", "known_error": "In our tests on 29 compounds of Ag, G₀W₀ from r²SCAN with the basis correction and the self-energy's diagonal alone missed 16 measured band gaps by 0.2 eV on average (by 7% in the median) and by 0.4 at worst, and was too wide in 4 and too narrow in 12. It lay from 0.27 eV below to 0.70 eV above the 13 measured optical gaps, which excitons can lower, and differed from them by 9% in the median. Spin–orbit coupling was included in those tests. In our tests on nine simple compounds of Tl, Pb or Bi, with an extrapolated basis, G₀W₀ from r²SCAN was 0.3 eV too wide on average with spin–orbit coupling."}, "notes": ["For the gap with spin–orbit coupling, each band edge is moved as the coupling moves it in r²SCAN.", "Excitons absorb light below this gap: in our calculations on halides by 0.1 eV in a network with a narrow gap, as in PbI₂, and by 0.5 to 2.3 eV where the gap is wide or the complexes are separate, as in NaCl, LiF and Cs₂TiBr₆.", "Coordinates of k are in the reciprocal axes of the conventional cell."], "caution": "Some of these results are doubtful; see the notes after them.", "structure": {"cell": {"a": 5.298, "c": 11.082}, "sites": [["Ag", "2a", 0, 0, 0], ["Ca", "2a", 0, 0, 0.3338], ["Bi", "2a", 0, 0, 0.6653], ["F", "4c", 0.1846, 0.1846, 0.4969], ["F", "4c", 0.1998, 0.1998, 0.1816], ["F", "4c", 0.1999, 0.1999, 0.8156]], "relaxed_in": "r²SCAN", "starting_structure": "a calculated one from the Alexandria database"}, "values": {"band_gap_eV": 7.22, "gap_type": "indirect, but nearly direct", "valence_top_at": "near k = (0.33, 0.29, 0.5)", "conduction_bottom_at": "R", "least_direct_gap_eV": 7.26, "least_direct_gap_at": "near k = (0.5, 0.07, 0.5)", "numerical_error_eV": 0.31, "quasiparticle_weight_at_valence_top": 0.79, "quasiparticle_weight_at_conduction_bottom": 0.85, "gap_between_the_same_states_in_r²SCAN_eV": 3.75, "gap_between_the_same_states_with_bare_exchange_eV": 14.1, "band_gap_with_spin_orbit_eV": 6.6, "least_direct_gap_with_spin_orbit_eV": 6.62}, "ground_state": {"method": "r²SCAN", "program": "dft", "energy_above_hull_meV_per_atom": 88, "band_gap_eV": 3.74, "band_gap_with_spin_orbit_eV": 3.11, "magnetic_order": "none"}, "notes_on_the_results": {"notes": ["Other k-points, in another valley or along a flat band, lie so near an edge in energy that whether the gap is direct is too close to tell. Taken at face value, the valence band is 0.01 eV lower at a point near k = (0.29, 0.29, 0) than at a point near k = (0.33, 0.29, 0.5), and the conduction band is 0.03 eV higher at X than at R.", "In r²SCAN the valence-band top is at a point near k = (0.29, 0.29, 0), where G₀W₀'s band is too near its own top to tell which is higher.", "On 16 k-points, with the screening and the empty bands cut off at 100 eV, G₀W₀'s gap is an unconverged 6.45 eV between the final edge states. Extrapolating the mesh, from 8 and 16 points, changes that by 0.00 eV. The DFT code's own correction for the incomplete basis, taken from two further runs on that finer mesh, one without it and one with it and with the program's own choice of bands and screening cutoff, changes it by +0.78 eV. An edge lies between the mesh's points, where the correction is interpolated. The numerical error is about ±0.31 eV, mostly from the basis. The basis's share of that error isn't measured for this crystal, but is taken as 40% of the correction, and at least 0.25 eV.", "The compact d levels of Ag converge very slowly with the basis in GW, so where they form a band edge, the gap rests on the DFT code's correction for that basis, and may be off by a few tenths of an eV.", "As is usual, this G₀W₀ takes only the self-energy's diagonal, and linearises the quasiparticle equation. The weights Z are from the runs without the basis correction.", "The DFT code gives the quasiparticle levels and their correction for the basis, and our own scripts extrapolate them in k-points and interpolate them onto a denser mesh of k-points."]}, "run_times": {"this_property": ["G₀W₀@r²SCAN quasiparticle energies with their ground state, 2 runs (18 atoms, 792 bands, 100 eV screening cutoff): 90 s (8 k-points) and 3.1 min (16 k-points) on 4 vCPUs (Intel Xeon).", "r²SCAN single point with band energies, 2 runs (18 atoms, 32 k-points, bands at 3 k-points): 14 to 23 s each on 4 vCPUs (Intel Xeon).", "G₀W₀@r²SCAN quasiparticle energies without the basis correction, with their ground state (18 atoms, 16 k-points, 792 bands, 100 eV screening cutoff): 2.5 min on 4 vCPUs (Intel Xeon).", "G₀W₀@r²SCAN quasiparticle energies with the basis correction, with their ground state (18 atoms, 16 k-points, 497 bands, 101 eV screening cutoff): 2.6 min on 4 vCPUs (Intel Xeon).", "r²SCAN+SOC single point with band energies (18 atoms, 32 k-points, with a search for the band edges over many further k-points): 46 s on 16 vCPUs (Intel Xeon).", "Together these used 54 vCPU-minutes."]}}